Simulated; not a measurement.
{"formula": "Li3ScIn2O6", "space_group": "C2/m", "property": "band gap", "method": {"name": "HSE06, without phonons or spin–orbit coupling, but for the values that name the coupling", "program": "dft", "known_error": "In our tests on crystals other than halides to which it gave 4 to 6 eV, HSE06 missed 14 measured band gaps by 0.4 eV on average, nearly always too narrow, and 28 edges of absorption by as much, either way."}, "notes": ["HSE06's band edges were sought on its k-mesh, at points where the ground state's bands lie at or near their edges, and where its own levels pointed to a narrower gap. So a place that symmetry doesn't fix is usually taken from those bands, and is only rough.", "Coordinates of k are in the reciprocal axes of the conventional cell."], "structure": {"cell": {"a": 5.445, "b": 9.437, "c": 5.293, "beta": 109.99}, "sites": [["Li", "2a", 0, 0, 0], ["Li", "4g", 0, 0.3368, 0], ["Sc", "2d", 0, 0.5, 0.5], ["In", "4h", 0, 0.1669, 0.5], ["O", "4i", 0.2535, 0, 0.7368], ["O", "8j", 0.2415, 0.3374, 0.7376]], "relaxed_in": "r²SCAN", "starting_structure": "a calculated one from the Alexandria database"}, "values": {"band_gap_eV": 4.63, "gap_type": "indirect", "valence_top_at": "near k = (0.44, 0, 0.35)", "conduction_bottom_at": "Γ", "least_direct_gap_eV": 4.9, "least_direct_gap_at": "Γ", "band_gap_with_spin_orbit_eV": 4.63}, "ground_state": {"method": "r²SCAN", "program": "dft", "energy_above_hull_meV_per_atom": 49, "band_gap_eV": 3.7, "magnetic_order": "none"}, "notes_on_the_results": {"notes": ["Spin–orbit coupling doesn't change the gap in r²SCAN on this structure, and so is taken not to change HSE06's."]}, "run_times": {"this_property": ["HSE06 single point with band energies (12 atoms, 36 k-points, bands at 5 k-points): 13 s on 16 vCPUs (Intel Xeon).", "r²SCAN+SOC single point with band energies (12 atoms, 80 k-points, with a search for the band edges over many further k-points): 18 s on 16 vCPUs (Intel Xeon).", "Together these used 8.3 vCPU-minutes.", "Of these, the runs added for a study of the band edges with spin–orbit coupling (methods run: r²SCAN+SOC) used 4.8 vCPU-minutes.", "A calculation may also rest on runs that weren't added for it."]}}